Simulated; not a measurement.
{"formula": "Ca2YZn", "space_group": "P4mm", "property": "plasma frequency and Fermi velocity", "method": {"name": "r²SCAN", "program": "The DFT code and BoltzTraP2 26.3.1", "known_error": "In our tests on 28 metals, its plasma frequencies missed the measured ones by 13% in the median and were mostly too high, most of all in the magnets Fe and FeSn, at 1.7 and 2.6 times the measured."}, "notes": ["BoltzTraP2 interpolated the bands from 165 irreducible k-points. The sums over the Fermi surface are at 300 K, without spin–orbit coupling. The plasma frequency is Drude's, unscreened. All electrons are taken to have one mean free path λ, which isn't calculated. Correlations that make electrons heavier are left out.", "These are the figures of the magnetic order that is given, and can change much with that order."], "caution": "The crystal's structure or ground state is in some doubt; see the notes after the results.", "structure": {"cell": {"a": 3.658, "c": 9.47}, "sites": [["Ca", "1a", 0, 0, 0], ["Ca", "1b", 0.5, 0.5, 0.3329], ["Y", "1a", 0, 0, 0.6337], ["Zn", "1b", 0.5, 0.5, 0.799]], "relaxed_in": "r²SCAN", "starting_structure": "a calculated one from the Alexandria database"}, "values": {"plasma_frequency_eV": 2.28, "rms_fermi_velocity_1e5_m_per_s": 3.28, "resistivity_times_mean_free_path_1e-16_ohm_m2": 34.9, "lowest_plasma_frequency_eV": 2.25, "highest_plasma_frequency_eV": 2.34, "resistivity_times_mean_free_path_along_best_axis_1e-16_ohm_m2": 33.6, "resistivity_times_mean_free_path_along_worst_axis_1e-16_ohm_m2": 35.6, "spin_polarisation_of_current_percent": -49}, "ground_state": {"method": "r²SCAN", "program": "dft", "energy_above_hull_meV_per_atom": 60, "magnetic_order": "ferromagnetic"}, "notes_on_the_results": {"notes": ["The plasma frequency is 2.25 eV in the ab plane and 2.34 along c, with a root mean square of 2.28.", "The resistivity times λ is 35.6 × 10⁻¹⁶ Ω m² in the ab plane and 33.6 along c, with a harmonic mean of 34.9.", "The mean plasma frequency is 1.15 eV for the majority spin and 1.97 eV for the minority spin, which add in squares. In these sums the two spins have 0.26 and 0.33 states per eV and atom, with root-mean-square velocities of 2.51 and 3.77 × 10⁵ m/s. With one relaxation time, the current's spin polarisation is 49%, in favour of the minority spin.", "The remaining notes are on the crystal's structure and ground state.", "DFT often gives a metal weak moments that the real one lacks, so this one's may not be real."]}, "run_times": {"this_property": ["r²SCAN single point with band energies, 3 runs (4 atoms, 1,620 k-points, spin-polarised): from 26 s (bands at 320 k-points) to 32 s (bands at 72 k-points) on 16 vCPUs (AMD EPYC), summing to 89 s.", "BoltzTraP2, band interpolation and Boltzmann transport, 2 runs (4 atoms, 7 bands): 7 s (72 irreducible k-points) and 7 s (165 irreducible k-points) on 4 vCPUs (AMD EPYC).", "Together these used 25 vCPU-minutes."]}}